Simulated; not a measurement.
{"formula": "NiAl2O4", "space_group": "Cm", "property": "orbital make-up of the electronic states", "method": {"name": "r²SCAN+U (U = 2.4 eV on Ni), with Löwdin's projections of the states", "program": "our DFT code", "known_error": "In our tests on eleven compounds of Cr to Ni, VASP's U, which acts on other orbitals than our DFT code's, gave the d states 1 to 9 points more of the valence edge, in one made the lowest empty state another band's, and moved the d states' centre up by up to 0.4 eV and the anion's p down by up to 0.6 in the five where those were compared, while another choice of orbitals often changes a share by 10 to 60% of itself."}, "notes": ["Our DFT code projects the states on free atoms' orbitals, made orthogonal by Löwdin's method, and our own script averages over energy, so counts and shares are approximate.", "A shell's centre is the mean energy of the middle 80% of its filled states, over all its element's atoms, and its marks are the means around their 10% and 90% points. Its count includes its share of the bonds, so a formally empty shell has one too.", "What a shell has below the lowest energy that is counted, as in the 2s bands of N, O and F, is left out, so its count can be short.", "Energies are from the valence-band top, and states are counted down to −12 eV. A shell may have gaps between its marks, so its centre is a mean and needn't be a level. Weight in a distant band can pull a mark far out, and the centre too.", "The U lowers the filled states of the shell that it acts on and raises the empty ones, so these figures depend on its size.", "The shares of the highest filled and the lowest empty state are means over any states that are degenerate with them. Those within 0.3 eV can differ, since a flatter band nearby can outweigh that state.", "The rest of the states lies in shells that aren't named, such as most elements' outer s, or in no orbital, as between the atoms. Most metals' empty p shells aren't projected on, so their neighbours' counts and shares take in part of that weight.", "The remaining notes are on the crystal's structure and ground state.", "In our tests on oxides of divalent Mn or Ni, the gap in r²SCAN with a U was mostly too narrow, by up to 1.8 eV.", "r²SCAN+U can choose the wrong magnetic order, or give one to a crystal that really has none."], "caution": "The crystal's structure or ground state is in some doubt; see the notes after the results.", "structure": {"cell": {"a": 9.906, "b": 5.709, "c": 18.808, "beta": 100.23}, "sites": [["Ni", "2a", 0, 0, 0], ["Ni", "2a", 0.0315, 0, 0.5958], ["Ni", "2a", 0.1212, 0, 0.875], ["Ni", "2a", 0.244, 0, 0.7508], ["Ni", "2a", 0.2861, 0, 0.3407], ["Ni", "2a", 0.4993, 0, 0.4992], ["Ni", "2a", 0.7543, 0, 0.2489], ["Ni", "2a", 0.8789, 0, 0.1252], ["Al", "2a", 0.2293, 0, 0.1585], ["Al", "2a", 0.3731, 0, 0.6221], ["Al", "2a", 0.4717, 0, 0.9083], ["Al", "2a", 0.5278, 0, 0.0907], ["Al", "2a", 0.6295, 0, 0.3719], ["Al", "2a", 0.721, 0, 0.6543], ["Al", "2a", 0.771, 0, 0.8438], ["Al", "2a", 0.9787, 0, 0.4047], ["Al", "4b", 0.0069, 0.2518, 0.2491], ["Al", "4b", 0.2499, 0.2502, 0.0004], ["Al", "4b", 0.2534, 0.2458, 0.4991], ["Al", "4b", 0.495, 0.2519, 0.7513], ["O", "2a", 0.0487, 0, 0.7005], ["O", "2a", 0.0688, 0, 0.1929], ["O", "2a", 0.1957, 0, 0.0594], ["O", "2a", 0.2032, 0, 0.5576], ["O", "2a", 0.3064, 0, 0.445], ["O", "2a", 0.3096, 0, 0.9415], ["O", "2a", 0.4404, 0, 0.8088], ["O", "2a", 0.4628, 0, 0.3071], ["O", "2a", 0.5513, 0, 0.6875], ["O", "2a", 0.5606, 0, 0.1871], ["O", "2a", 0.6899, 0, 0.0572], ["O", "2a", 0.696, 0, 0.5569], ["O", "2a", 0.804, 0, 0.9412], ["O", "2a", 0.8102, 0, 0.4383], ["O", "2a", 0.9289, 0, 0.8085], ["O", "2a", 0.9503, 0, 0.3077], ["O", "4b", 0.0731, 0.2528, 0.9411], ["O", "4b", 0.0775, 0.2598, 0.436], ["O", "4b", 0.1752, 0.2708, 0.3107], ["O", "4b", 0.1713, 0.255, 0.809], ["O", "4b", 0.3196, 0.2393, 0.6862], ["O", "4b", 0.3302, 0.2464, 0.1914], ["O", "4b", 0.4212, 0.2314, 0.5618], ["O", "4b", 0.4263, 0.2475, 0.0576]], "relaxed_in": "r²SCAN+U (U = 2.4 eV on Ni)", "starting_structure": "a calculated one from the Materials Project"}, "values": {"filled_shells": {"Ni 3d": {"electrons_per_atom": 8.2, "centre_eV": -2.95, "lower_mark_eV": -5.9, "upper_mark_eV": -1.1}, "Al 3p": {"electrons_per_atom": 0.7, "centre_eV": -5.39, "lower_mark_eV": -7.2, "upper_mark_eV": -3.0}, "O 2p": {"electrons_per_atom": 5.2, "centre_eV": -4.18, "lower_mark_eV": -6.9, "upper_mark_eV": -1.7}}, "shares_within_0.3_eV_of_the_valence_band_top_percent": {"O 2p": 60, "Ni 3d": 37, "Al 3p": 1, "the rest": 3}, "shares_within_0.3_eV_of_the_conduction_band_bottom_percent": {"Ni 3d": 83, "O 2p": 10, "Al 3p": 2, "the rest": 5}, "shares_of_the_highest_filled_state_percent": {"O 2p": 58, "Ni 3d": 38, "Al 3p": 1, "the rest": 3}, "shares_of_the_lowest_empty_state_percent": {"Ni 3d": 84, "O 2p": 8, "Al 3p": 2, "the rest": 6}}, "ground_state": {"method": "r²SCAN+U", "program": "our DFT code", "energy_above_hull_meV_per_atom": 36, "magnetic_order": "antiferromagnetic"}, "notes_on_the_results": {"notes": ["The remaining notes are on the crystal's structure and ground state.", "The crystal lies 36 meV per atom above another structure of this formula, one from OQMD in space group P4_122.", "The electrons with a U may settle in several states, and this is the lowest that a search found in this cell."]}, "run_times": {"this_property": ["Our DFT code, r²SCAN+U single point with density of states (112 atoms, 75 k-points, 600-point k-mesh for the density of states, spin-polarised): 66 min on 32 vCPUs (AMD EPYC)."]}}